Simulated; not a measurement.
{"formula": "BaCaAg2Au2", "space_group": "P-3m1", "property": "optical response and colour of a metal", "method": {"name": "r²SCAN", "program": "dft", "known_error": "In our tests on 21 metals, its reflectance near 633 nm missed the measured one by 4 percentage points in the median, but by 19 to 28 in copper, TiN and AuAl₂, and in an earlier test by 38 in VN."}, "notes": ["The spectrum is that of independent particles, without local fields or spin–orbit coupling. The free electrons' damping isn't calculated, but taken as 0.1 eV. The transitions between bands are smeared by 0.1 eV, and their lifetimes, which would smooth peaks and dips, are left out.", "A reflectance is a flat surface's at normal incidence, and the colour is that of its mirror reflection in daylight. They and ε are means over polarisations. The film is free-standing and has that mean ε, and the sunlight is AM1.5G. The sphere is far smaller than the wavelength, and a value for a range is a mean over photon energy.", "r²SCAN puts the filled d bands of Ag and Au too high, so any transitions from them begin too low, in a true metal by some tenths of an eV.", "The lowest plasmon is taken as the first energy at which ε₁ rises through zero with an ε₂ under 2, or under 5 if that zero is sharp. The strongest peak of energy loss can lie far higher. Over 8 eV ε₁ often grazes zero, so the plasmon can be many eV wide, and another zero could have counted. Its energy hasn't been tested against measurement."], "structure": {"cell": {"a": 4.781, "c": 7.802}, "sites": [["Ba", "1a", 0, 0, 0], ["Ca", "1b", 0, 0, 0.5], ["Ag", "2d", "1/3", "2/3", 0.3017], ["Au", "2d", "1/3", "2/3", 0.7081]], "relaxed_in": "r²SCAN", "starting_structure": "a calculated one from the Alexandria database"}, "values": {"unscreened_plasma_energy_of_free_electrons_eV": 4.19, "least_unscreened_plasma_energy_over_polarisations_eV": 2.91, "polarisation_of_plasmon_and_onset": "across c", "lowest_plasmon_eV": 8.12, "interband_onset_eV": null, "reflectance_percent": {"450 nm": 59, "550 nm": 61, "633 nm": 59, "650 nm": 59}, "permittivity_at_633_nm": {"ε1": -7.6, "ε2": 15}, "interband_ε2": {"0.5 eV": 49, "0.75 eV": 31, "1 eV": 15, "1.25 eV": 13, "1.5 eV": 20, "2 eV": 14, "3 eV": 4.2, "5 eV": 5.0}, "plasmonic_quality_−ε1/ε2_at_633_nm": 0.5, "colour_CIELAB": {"L*": 82, "a*": -3, "b*": 3, "C*": 4}, "sunlight_absorbed_by_an_opaque_piece_percent": 41, "daylight_through_a_10_nm_film_percent": 36, "width_of_hyperbolic_range_eV": 0.0, "absorption_of_a_small_sphere_in_water_um2_per_um3": {"400 to 700 nm": 35, "700 to 1350 nm": 8.1}, "mean_interband_ε2_from_800_to_2500_nm": 23}, "ground_state": {"method": "r²SCAN", "program": "dft", "energy_above_hull_meV_per_atom": 10, "magnetic_order": "none"}, "notes_on_the_results": {"notes": ["The free electrons' plasma energy is 4.19 eV (4.7 across c and 2.9 along c). The plasmon is given for light polarised across c, where the crystal conducts best. That polarisation's ε₁ first rises through zero at 1.35 eV, but with an ε₂ of 18 that is too damped to count as a plasmon. The lowest zero that is sharp, or has little loss, is the plasmon at 8.12 eV.", "Up to 8 eV, the mean ε₂ of the transitions between bands has local peaks of 20 at 1.6 eV, 5.9 at 3.4 eV and 6.0 at 4.4 eV. For light polarised across c, the ε₂ of the transitions between bands is already over 1 at 0.3 eV, the lowest energy that is looked at, so no onset is given. A clear window, in which it stays under 1 just above the plasmon, is looked for only where the plasmon lies under 5 eV.", "At 633 nm, by axis, ε is −13 + 17i across c and 3.1 + 11i along c. Depending on the polarisation, it reflects 69% across c and 40% along c, a contrast of 29 points.", "Between 0.5 and 5 eV, a small sphere of it in water absorbs with its most prominent peak at 2.96 eV, where its cross-section for each volume is 93 μm² per μm³ and ε is −3.3 + 2.5i for the polarisation that absorbs most. The sphere's plasmon needs ε₁ near −3.5 and a small ε₂.", "From 1.48 eV to 3.35 eV, ε₁ is negative for one polarisation and positive for another, and that is the widest of several such stretches. But to count as hyperbolic it has to be larger in size than ε₂ in both, and no such range is 0.05 eV wide. Within that stretch it comes nearest at 2.96 eV, where ε is −3.3 + 2.5i across c and 3.3 + 7.8i along c."]}, "run_times": {"this_property": ["r²SCAN single point with independent-particle optics (6 atoms, 450 k-points, 104 bands, k·p interpolation between the k-points): 71 s on 4 vCPUs (AMD EPYC)."]}}